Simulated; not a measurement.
{"formula": "Li2EuSiO4", "space_group": "P3_121", "property": "Bader charges", "method": {"name": "r²SCAN, with Bader's analysis of the density", "program": "our DFT code", "known_error": "In our tests on over 100 crystals, our DFT code's and VASP's mean charges of an element differed by 0.01 e in the median, and by about 0.3 e at most, in perchlorates, where our DFT code's match a calculation with all the electrons."}, "notes": ["A Bader charge is not an oxidation state: in a salt it's usually smaller, and in an alloy it also counts how the atoms share the space.", "Our own script averages the atoms' charges, and gives any maximum of the density on a bond between two like atoms of a non-metal or metalloid to those atoms.", "The remaining notes are on the crystal's structure and ground state.", "r²SCAN can make the volume of a compound of divalent Eu 5% too small.", "r²SCAN puts europium's filled 4f states too high, so the real gap may be much wider than r²SCAN's.", "r²SCAN can choose the wrong magnetic order, or give one to a crystal that really has none."], "values": {"mean_charges_e": {"Li": 0.89, "Eu": 1.58, "Si": 3.29, "O": -1.66}, "mean_basin_volumes_Å3": {"Li": 3.0, "Eu": 18.1, "Si": 2.8, "O": 15.7}}, "structure": {"cell": {"a": 5.005, "c": 12.415}, "sites": [["Li", "6c", 0.0721, 0.4071, 0.4208], ["Eu", "3a", 0.4186, 0, "1/3"], ["Si", "3b", 0.2786, 0, "5/6"], ["O", "6c", 0.035, 0.4869, 0.0601], ["O", "6c", 0.0674, 0.7596, 0.4965]], "relaxed_in": "r²SCAN", "starting_structure": "a calculated one from the Materials Project"}, "ground_state": {"method": "r²SCAN", "program": "our DFT code", "energy_above_hull_meV_per_atom": 0, "magnetic_order": "ferromagnetic"}, "run_times": {"this_property": ["Our DFT code, r²SCAN single point with Bader charges (24 atoms, 256 k-points, spin-polarised): 38 s on 16 vCPUs (AMD EPYC)."]}}